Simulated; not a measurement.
{"formula": "Ti3VGa2", "space_group": "Cmmm", "property": "Bader charges", "method": {"name": "r²SCAN, with Bader's analysis of the density", "program": "our DFT code", "known_error": "In our tests on over 100 crystals, our DFT code's and VASP's mean charges of an element differed by 0.01 e in the median, and by about 0.3 e at most, in perchlorates, where our DFT code's match a calculation with all the electrons."}, "notes": ["Sites are numbered by element in the order of the structure's list, and are given only where an element's atoms differ by 0.05 e or more.", "A Bader charge is not an oxidation state: in a salt it's usually smaller, and in an alloy it also counts how the atoms share the space.", "Our own script averages the atoms' charges, and gives any maximum of the density on a bond between two like atoms of a non-metal or metalloid to those atoms.", "Electrons between the atoms, as in an electride, count as an atom's unless the density has a maximum there.", "The remaining notes are on the crystal's structure and ground state.", "r²SCAN can give a metal moments that are too large, or that the real one lacks, and can choose the wrong order."], "values": {"mean_charges_e": {"Ti": 0.94, "V": -0.05, "Ga": -1.39}, "charges_of_unlike_sites_e": {"Ti1": 0.91, "Ti2": 0.96}, "mean_basin_volumes_Å3": {"Ti": 12.2, "V": 15.5, "Ga": 20.8}}, "structure": {"cell": {"a": 4.175, "b": 12.844, "c": 3.493}, "sites": [["Ti", "2a", 0, 0, 0], ["Ti", "4i", 0, 0.3303, 0], ["V", "2c", 0.5, 0, 0.5], ["Ga", "4j", 0, 0.1561, 0.5]], "relaxed_in": "r²SCAN", "starting_structure": "a calculated one from the Alexandria database"}, "ground_state": {"method": "r²SCAN", "program": "our DFT code", "energy_above_hull_meV_per_atom": 36, "magnetic_order": "ferromagnetic"}, "notes_on_the_results": {"notes": ["The remaining notes are on the crystal's structure and ground state.", "The crystal lies 36 meV per atom above another structure of this formula, one built by analogy with a form of Ti₃NbAl₂, in space group P-3m1."]}, "run_times": {"this_property": ["Our DFT code, r²SCAN single point with Bader charges (6 atoms, 896 k-points, spin-polarised): 1.9 min on 4 vCPUs (AMD EPYC)."]}}